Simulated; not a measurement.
{"formula": "Ba2MgMoO6", "space_group": "Fm-3m", "property": "point defect", "of": {"defect": "interstitial H"}, "method": {"name": "HSE06 supercell at one k-point, with the atoms held where r²SCAN left them after a search in PBEsol, and corrected for its size", "program": "VASP 6.6.1, with our DFT code for the band gap and the permittivities, and pydefect 0.10.1 for the correction"}, "notes": ["Charges from +1 to −1 were calculated, in a supercell of 60 atoms whose images lie 9.9 Å apart. There, at one mean-value k-point, away from Γ, VASP relaxed nine defect structures with PBEsol, and then, with r²SCAN, the best at each charge that the defect held. A relaxation stops, often at its first step in the second functional, once it is predicted to gain under 4 meV more in the first or 8 meV in the second, and that gain is counted. One that runs out of steps may have up to 50 meV left. The size correction (after Kumagai and Oba) uses a static permittivity of 23.", "Only its likeliest places were calculated, so a lower one may have been missed. Only the nearest neighbours are listed, so longer bonds may be left out.", "In such a compound of Mo, HSE06's gap may be too wide as well as too narrow, and the levels' depths err with it.", "The remaining notes are on the crystal's structure and ground state.", "The gap in r²SCAN is typically 20 to 30% too narrow, by our tests."], "caution": "Some of these results are doubtful; see the notes after them.", "values": {"host_band_gap_eV": 3.46, "stable_charges": [1, 0], "further_charges_may_be_stable": true, "transition_levels": [{"charges": "+1/0", "above_valence_band_eV": null, "below_conduction_band_eV": null}]}, "structure": {"cell": {"a": 8.098}, "sites": [["Ba", "8c", 0.25, 0.25, 0.25], ["Mg", "4a", 0, 0, 0], ["Mo", "4b", 0.5, 0.5, 0.5], ["O", "24e", 0.2618, 0, 0]], "relaxed_in": "r²SCAN", "starting_structure": "a calculated one from the Materials Cloud three-dimensional crystals database, as copied in the data set Massive Atomic Diversity"}, "ground_state": {"method": "r²SCAN", "program": "our DFT code", "energy_above_hull_meV_per_atom": 0, "magnetic_order": "none"}, "notes_on_the_results": {"notes": ["VASP then ran HSE06 on two of the defect's structures and on the perfect cell, with the atoms held. Those are the states that were stable in r²SCAN or might become so, and the hybrid hasn't tested any other charge. The valence-band top is the perfect cell's highest level, moved by r²SCAN's step from its k-point to the true top, and the gap of 3.5 eV is HSE06's by our DFT code.", "As the Fermi level rises through the gap, the defect's charge goes from +1 to 0. (+1/0) isn't settled: at a charge of 0, the study in r²SCAN, with self-interaction taken out, traps its electron, and the hybrid binds it less than that study does, and by under 0.6 eV if at all, on a structure from that study. It isn't known whether the defect can turn negative.", "Counting from the valence-band top, the study from r²SCAN's energies, in the same gap, has (+1/0) at 2.75 eV. That study's energy at a charge of 0 isn't plain r²SCAN's, whose self-interaction tends to spread a carrier. The trapped electron's energy is taken from its orbital, as calculated in the same structure without that carrier.", "At a charge of +1, it has 1 O at 0.98 Å.", "With self-interaction taken out, the study in r²SCAN traps an electron 0.70 eV from the conduction-band bottom, at a charge of 0. Methods can differ by half an eV or more on such a carrier, even on one structure.", "These further numbers aren't settled. A state at a charge of 0 isn't counted, since a carrier is bound less than in r²SCAN with its self-interaction taken out. If it is counted, then by HSE06's own states, at +1 and 0, (+1/0) lies 0.39 eV below the conduction-band bottom.", "No starting structure put a second electron into the first one's distortion, so a state with two may lie lower than any here, which would deepen its level or add one."], "on_the_method": {"known_error": "This sort of defect wasn't checked systematically, but donors' levels deeper than 0.1 eV were 0.3 eV from measured ones on average, and anion vacancies' 0.5 eV."}}, "run_times": {"this_property": ["Our DFT code, r²SCAN single point (10 atoms, 4×4×4 k-mesh): 5 s on 4 vCPUs (AMD EPYC).", "Our DFT code, HSE06 single point (10 atoms, 4×4×4 k-mesh): 8 s on 16 vCPUs (AMD EPYC).", "Our DFT code, r²SCAN single point with band energies (10 atoms, 5×5×5 k-mesh, bands at 4 k-points): 6 s on 4 vCPUs (Intel Xeon).", "Our DFT code, r²SCAN DFPT Γ-point phonons, permittivity and Born charges with their ground state (10 atoms, 5×5×5 k-mesh, further k-points of its own for the field's response): 22 s on 16 vCPUs (Intel Xeon).", "pydefect, finite-size charge corrections, 14 runs: 1 to 3 s each on 4 vCPUs, summing to 29 s.", "Its runs, timed or not, include those on the perfect crystal, and the semilocal search for the defect's structures."]}}